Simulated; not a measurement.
{"formula": "BaAu2SnS4", "space_group": "C222_1", "property": "point defect", "of": {"defect": "Au vacancy"}, "method": {"name": "r²SCAN+rVV10 supercell at one k-point, searched from several starting structures in PBEsol, corrected for its size, and set against HSE06's band edges", "program": "VASP 6.6.1, with our DFT code for the band edges and the permittivity, and pydefect 0.10.1 for the correction", "known_error": "This sort of defect wasn't checked systematically, but donors' levels deeper than 0.1 eV were 0.4 eV from measured ones on average, and anion vacancies' 0.6 eV, and localised holes were up to 0.8 eV too deep; formation energies were 0.5 eV off for Schottky and Frenkel pairs, nearly all in halides, and a like calculation of neutral oxygen vacancies was 0.8 eV off."}, "notes": ["Charges from +1 to −1 were calculated, in a supercell of 48 atoms whose images lie 11.0 Å apart. There, at one mean-value k-point, away from Γ, VASP relaxed eight defect structures with PBEsol, and then, with r²SCAN+rVV10, the best at each charge that the defect held. A relaxation stops, often at its first step in the second functional, once it is predicted to gain under 4 meV more in the first or 8 meV in the second, and that gain is counted. One that runs out of steps may have up to 50 meV left. The size correction (after Kumagai and Oba) uses a static permittivity of 9.9 to 13.0 by axis."], "caution": "Some of these results are doubtful; see the notes after them.", "values": {"host_band_gap_eV": 1.48, "stable_charges": [0, -1], "further_charges_may_be_stable": true, "transition_levels": [{"charges": "0/-1", "above_valence_band_eV": 0.31, "below_conduction_band_eV": 1.17}], "formation_energy_with_fermi_level_at_valence_band_top_eV": {"0": 0.73, "-1": 1.04}, "formation_energy_with_fermi_level_in_mid_gap_eV": 0.3, "growth_for_these_energies": {"favours_the_defect": "most", "chemical_potentials_from_elements_at_0_K_eV": {"Au": -0.09}, "in_equilibrium_with": ["solid AuS from our own calculations", "solid BaSnS₃ from the Materials Project"]}, "opposite_growth": {"chemical_potentials_from_elements_at_0_K_eV": {"Au": 0.0}, "in_equilibrium_with": ["elemental Au"], "adds_to_formation_energy_eV": 0.09}, "unpaired_electrons": {"0": 1, "-1": 0}}, "structure": {"cell": {"a": 6.709, "b": 10.991, "c": 10.955}, "sites": [["Ba", "4b", 0, 0.2201, 0.25], ["Au", "8c", 0.003, 0.0932, 0.5971], ["Sn", "4a", 0.499, 0, 0], ["S", "8c", 0.2152, 0.3222, 0.0055], ["S", "8c", 0.2137, 0.4885, 0.3202]], "relaxed_in": "r²SCAN+rVV10", "starting_structure": "a calculated one from the Open Quantum Materials Database"}, "ground_state": {"method": "r²SCAN+rVV10", "program": "our DFT code", "energy_above_hull_meV_per_atom": 0, "magnetic_order": "none"}, "notes_on_the_results": {"notes": ["Aligned by the mean electrostatic potential, HSE06's valence-band top lies 0.28 eV below r²SCAN+rVV10's, and its conduction-band bottom 0.22 eV above r²SCAN+rVV10's, whose gap is 0.98 eV with the supercell's settings. These values leave out spin–orbit coupling, which narrows the ground state's gap by 0.08 eV. Unless it is said below, a deep level stays put while those edges move, so its depth changes by that edge's shift.", "At the level (0/−1) the hole is localised on and around one Au (one with 3 S neighbours). Its energy is taken from the orbital that it empties, in the distorted cell with that orbital filled, since r²SCAN would spread it out, and moves with the valence-band top from r²SCAN to HSE06. In our tests holes that spread this far over their neighbours came out 0.2 to 0.3 eV too deep in a cell of the usual size. So this acceptor may really be shallow. It isn't known whether the defect can turn positive, since no starting structure put a second hole into the first one's distortion.", "At a charge of −1, its 2 nearest S (at first 2.33 Å away) move by up to 0.1 Å outwards and 0.1 Å inwards. At a charge of 0 the defect has the localised hole. 34% of its orbital is on one Au, with 20% on one S and 8% on another Au nearby. The first Au's 3 bonds to S, of 2.34 to 2.97 Å, change by between −0.37 and +0.03 Å. The Au moves 0.22 Å relative to those neighbours.", "The following capture's numbers are only for information, and aren't settled, since the carrier is loosely trapped, and in GaN such a one's emission came out 0.8 eV too low. At a charge of 0 the defect can capture an electron from the conduction-band bottom, which frees 1.17 eV. The atoms then move, by 5.1 amu^½ Å in mass-weighted distance, and give 0.34 eV to phonons, so the emission peaks at 0.83 eV. Of that relaxation, 0.11 eV is the correction for the cell's size, mostly for the ions' polarisation beyond it. The motion and its forces are only those within the cell. By the forces that set off that motion, the phonons' mean energy is 21 meV, and so the Huang–Rhys factor is 16. That makes the band 0.20 eV wide at half its height in the cold, and 0.32 eV at 300 K. The two states' parabolas cross 0.50 eV up, which is the classical barrier to capture without light. Any error in HSE06's gap passes into these energies.", "With the Fermi level less than 0.44 eV below the conduction-band bottom its energy is below zero, so it would form until it had pushed the Fermi level back.", "The remaining notes are on the crystal's structure and ground state.", "At its size, the gap in r²SCAN+rVV10 is typically 20 to 40% too narrow, by our tests, and can be under half the real one."]}, "run_times": {"this_property": ["Our DFT code, r²SCAN single point, 2 runs (16 atoms): 16 s (32 k-points) and 35 s (108 k-points) on 4 vCPUs (AMD EPYC).", "Our DFT code, r²SCAN single point with band energies (16 atoms, 32 k-points, bands at 54 k-points): 18 s on 16 vCPUs (AMD EPYC).", "Our DFT code, r²SCAN single point with band energies, 2 runs (16 atoms): 30 s (63 k-points, bands at 4 k-points) and 47 s (32 k-points, bands at 8 k-points) on 4 vCPUs.", "Our DFT code, HSE06 single point with band energies (16 atoms, 63 k-points, bands at 1 k-point): 1.9 min on 32 vCPUs (AMD EPYC).", "Our DFT code, r²SCAN DFPT Γ-point phonons, permittivity and Born charges with their ground state (16 atoms, 75 k-points, further k-points of its own for the field's response): 2.8 min on 16 vCPUs (AMD EPYC).", "pydefect, finite-size charge corrections, 11 runs: 2 to 4 s each on 4 vCPUs, summing to 27 s.", "Its runs, timed or not, include those on the perfect crystal, and any on an element, but not those behind its hull of competing phases."]}}